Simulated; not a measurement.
{"formula": "LaSnSbO6", "space_group": "P312", "property": "Seebeck coefficient against doping and temperature", "of": {"carriers": "electrons"}, "method": {"name": "Boltzmann equation at a constant relaxation time, on HSE06's bands with spin–orbit coupling, as our own script fitted them to its levels and r²SCAN's", "program": "The DFT code and BoltzTraP2 26.3.1", "known_error": "In our only tests with gaps over 1 eV in r²SCAN, on three oxides and TiCoSb, whose gaps reach 2.2 eV, it fell short of all 14 measured coefficients, typically by a third."}, "notes": ["BoltzTraP2 interpolated the bands from 97 k-points that symmetry leaves distinct, and misses further points near the edges by about 2 meV.", "Each mass is that of one parabolic band with as many electrons and the same conductivity or Seebeck coefficient.", "The values without an axis are for grains of all orientations side by side.", "While one sign of carrier conducts, the coefficient depends on how the relaxation time changes with energy, and not on its length. The second set of values has scattering in proportion to the density of states, which in doped crystals missed measurements by more, nearly always falling short, and sometimes had the wrong sign.", "The highest power factor is sought among the dopings of 10¹⁷ to 10²¹ per cm³ that give the coefficient the carriers' own sign, and leave the Fermi level within 0.5 eV of the gap.", "Doping only moves the Fermi level in the static crystal's bands, which is crude at 10²¹ per cm³. Phonon drag and polarons are left out, and whether the crystal can be so doped or so heated isn't calculated.", "The remaining notes are on the crystal's structure and ground state.", "The gap in r²SCAN is typically 20 to 30% too narrow, by our tests."], "caution": "Some of these results are doubtful; see the notes after them.", "values": {"net_doping_per_cm3": [1e+18, 1e+19, 1e+20, 1e+21], "seebeck_coefficient_microvolt_per_K": {"300 K": [-386, -197, -61, null], "600 K": [-477, -282, -113, null], "900 K": [-531, -334, -153, null]}, "seebeck_coefficient_with_scattering_by_density_of_states_microvolt_per_K": {"300 K": [-336, -154, -36, null], "600 K": [-426, -233, -74, null], "900 K": [-478, -282, -107, null]}, "seebeck_coefficient_by_axis_microvolt_per_K": {"a": {"300 K": [-386, -197, -61, null], "600 K": [-477, -282, -113, null], "900 K": [-531, -335, -154, null]}, "c": {"300 K": [-386, -197, -60, null], "600 K": [-476, -281, -112, null], "900 K": [-529, -333, -152, null]}}, "conductivity_over_relaxation_time_1e18_per_ohm_m_s": {"300 K": [0.064, 0.63, 5.9, null], "600 K": [0.061, 0.61, 5.8, null], "900 K": [0.059, 0.58, 5.6, null]}, "conductivity_over_relaxation_time_by_axis_1e18_per_ohm_m_s": {"a": {"300 K": [0.068, 0.68, 6.4, null], "600 K": [0.066, 0.65, 6.2, null], "900 K": [0.063, 0.63, 6.0, null]}, "c": {"300 K": [0.054, 0.54, 5.0, null], "600 K": [0.052, 0.52, 4.9, null], "900 K": [0.05, 0.5, 4.7, null]}}, "fermi_level_above_the_conduction_band_bottom_eV": {"300 K": [-0.05, 0.02, 0.17, null], "600 K": [-0.16, -0.03, 0.16, null], "900 K": [-0.29, -0.1, 0.13, null]}, "conductivity_mass_in_electron_masses": {"300 K": [0.44, 0.45, 0.48, null], "600 K": [0.46, 0.46, 0.49, null], "900 K": [0.48, 0.48, 0.51, null]}, "seebeck_mass_in_electron_masses": {"300 K": [0.43, 0.43, 0.44, null], "600 K": [0.44, 0.44, 0.45, null], "900 K": [0.44, 0.45, 0.45, null]}, "highest_power_factor_over_relaxation_time_1e10_W_per_m_K2_s": {"300 K": 2.7, "600 K": 7.4, "900 K": 13}, "doping_at_that_power_factor_per_cm3": {"300 K": 3e+19, "600 K": 7e+19, "900 K": 1e+20}, "seebeck_coefficient_at_that_power_factor_microvolt_per_K": {"300 K": -129, "600 K": -136, "900 K": -138}, "gap_of_these_bands_eV": 5.03}, "structure": {"cell": {"a": 5.343, "c": 5.206}, "sites": [["La", "1a", 0, 0, 0], ["Sn", "1d", "1/3", "2/3", 0.5], ["Sb", "1f", "2/3", "1/3", 0.5], ["O", "6l", 0.3731, 0.0105, 0.2858]], "relaxed_in": "r²SCAN", "starting_structure": "a calculated one, made by putting other elements into a structure from the Materials Project or the Crystallography Open Database and relaxing it with the learned potential PET-OMat"}, "ground_state": {"method": "r²SCAN", "program": "dft", "energy_above_hull_meV_per_atom": 0, "magnetic_order": "none"}, "notes_on_the_results": {"notes": ["The bands are r²SCAN's, corrected by a fit to HSE06's own levels at 43 k-points. Near the edges the fit misses a point that is left out of it by about 5 meV, on average.", "The bands have a gap of 5.03 eV, against a gap of 4.00 eV in r²SCAN with spin–orbit coupling. HSE06 places f bands only roughly, so these results would be unreliable if the narrow f bands of La lay near a band edge, which this calculation doesn't tell.", "Within 0.3 eV of their bottom, the conduction bands have minima at Γ (one valley).", "A null Seebeck coefficient at one doping is where the Fermi level would lie over 0.5 eV beyond the gap, which wasn't calculated."]}, "run_times": {"this_property": ["r²SCAN+SOC single point with band energies, 2 runs (9 atoms, 81 k-points): 11 s (bands at 114 k-points) and 17 s (bands at 44 k-points) on 16 vCPUs.", "r²SCAN+SOC single point with band energies, 3 runs (9 atoms, 81 k-points): from 22 s (bands at 6 k-points) to 26 s (bands at 13 k-points) on 4 vCPUs (Intel Xeon), summing to 70 s.", "Gaussian-process model of a hybrid's correction to the bands, 3 runs: 1 to 2 s each on 4 vCPUs (AMD EPYC), summing to 4 s.", "HSE06+SOC single point with band energies, 2 runs (9 atoms, 4×4×4 k-mesh, light settings): 3.1 min (bands at 12 k-points) and 3.9 min (bands at 18 k-points) on 16 vCPUs (Intel Xeon).", "BoltzTraP2, band interpolation and Boltzmann transport (9 atoms, 20 bands, 97 irreducible k-points): 8 s on 4 vCPUs (AMD EPYC).", "BoltzTraP2, band interpolation and search for valleys (9 atoms, 20 bands, 97 irreducible k-points): 4 s on 4 vCPUs (AMD EPYC).", "Together these used 2.1 vCPU-hours."]}}